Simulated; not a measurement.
{"formula": "CsTlIrF6", "space_group": "P312", "property": "band gap", "method": {"name": "HSE06, without phonons or spin–orbit coupling", "program": "The DFT code (and the DFT code for the ground state's spin–orbit coupling)", "known_error": "In our one test on a magnet of a 4d or 5d metal HSE06's gap was about 2 eV wider than the measured one, and in 44 magnetic insulators of 3d metals it missed by 0.7 eV on average."}, "notes": ["Whether the gap is direct is judged in the zone of the magnetic cell, which is twice as large as the crystal's primitive cell and folds its bands.", "Spin–orbit coupling, which is left out, may change this gap.", "HSE06 with spin–orbit coupling isn't set up here for magnets.", "An atomic sphere holds only a third to three quarters of a 4d or 5d ion's spin.", "The remaining notes are on the crystal's structure and ground state.", "The ground state's two gaps alone don't show whether spin–orbit coupling has inverted the bands.", "The magnetic orders were compared without spin–orbit coupling, which is strong on Ir, and can change which is lowest.", "r²SCAN can choose the wrong magnetic order, or give one to a crystal that really has none."], "caution": "The crystal's structure or ground state is in some doubt; see the notes after the results.", "structure": {"cell": {"a": 6.497, "c": 5.65}, "sites": [["Cs", "1a", 0, 0, 0], ["Tl", "1d", "1/3", "2/3", 0.5], ["Ir", "1f", "2/3", "1/3", 0.5], ["F", "6l", 0.4201, 0.0871, 0.697]], "relaxed_in": "r²SCAN", "starting_structure": "a calculated one from the Alexandria database"}, "values": {"band_gap_eV": 1.95, "gap_type": "direct", "least_direct_gap_eV": 1.95, "band_gap_with_spin_orbit_eV": null, "sizes_of_the_largest_moments_within_atomic_spheres_μB": {"Ir": 0.55}}, "ground_state": {"method": "r²SCAN", "program": "The DFT code, and the DFT code for spin–orbit coupling, in r²SCAN's locally collinear form", "energy_above_hull_meV_per_atom": 59, "band_gap_eV": 0.46, "band_gap_with_spin_orbit_eV": 0.69, "magnetic_order": "antiferromagnetic", "kind_of_order_is_decided_in_this_method": false}, "notes_on_the_results": {"notes": ["The remaining notes are on the crystal's structure and ground state.", "The magnetic order is undecided, since the lowest states are too close to rank with confidence.", "Spin–orbit coupling takes the ground state's largest spin moment from 0.52 to 0.08 μB.", "The two runs' gaps are 0.69 eV with the coupling and 0.49 eV without it. The gap with the coupling is given as it stands, so its difference from the ground state's own gap includes the change of PAW data.", "With spin–orbit coupling, Ir's spin density can point many ways within each atom, and r²SCAN has no unique form for that. The run with it takes the locally collinear form, which follows the spin's direction at each point. The gap and Ir's spin can depend strongly on that choice, and on the code. The projected form, which is the DFT code's default and takes only the spin along one axis, tends to give narrower gaps, and the multicollinear form wider ones. None is known to be the most accurate."]}, "run_times": {"this_property": ["HSE06 single point with band energies (18 atoms, 32 k-points, bands at 2 k-points, spin-polarised): 3.5 min on 16 vCPUs (Intel Xeon)."]}}